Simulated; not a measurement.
{"formula": "La2O(CN2)2", "space_group": "C2/c", "property": "point defect", "of": {"defect": "O vacancy"}, "method": {"name": "r²SCAN supercell at one k-point, searched from several starting structures in PBEsol, corrected for its size, and set against HSE06's band edges", "program": "VASP 6.6.1, with our DFT code for the band edges and the permittivity, and pydefect 0.10.1 for the correction", "known_error": "Seven anion vacancies' levels were 0.6 eV from measured ones on average; formation energies were 0.5 eV off for Schottky and Frenkel pairs, nearly all in halides, and a like calculation of neutral oxygen vacancies was 0.8 eV off."}, "notes": ["Charges from +2 to 0 were calculated, in a supercell of 90 atoms whose images lie 10.7 Å apart. There, at one mean-value k-point, away from Γ, VASP relaxed seven defect structures with PBEsol, and then, with r²SCAN, the best at each charge that the defect held. A relaxation stops, often at its first step in the second functional, once it is predicted to gain under 4 meV more in the first or 8 meV in the second, and that gain is counted. One that runs out of steps may have up to 50 meV left. The size correction (after Kumagai and Oba) uses a static permittivity of 12.1 to 16.5 by axis.", "Only the nearest neighbours are listed, so longer bonds may be left out.", "The remaining notes are on the crystal's structure and ground state.", "The gap in r²SCAN is typically 20 to 30% too narrow, by our tests."], "caution": "Some of these results are doubtful; see the notes after them.", "values": {"stable_charges": null, "transition_levels": null, "formation_energy_with_fermi_level_at_valence_band_top_eV": null, "formation_energy_with_fermi_level_in_mid_gap_eV": null}, "structure": {"cell": {"a": 13.54, "b": 6.262, "c": 6.108, "beta": 104.76}, "sites": [["La", "8f", 0.1006, 0.2146, 0.0754], ["C", "8f", 0.1526, 0.2736, 0.6116], ["O", "4e", 0, 0.9741, 0.25], ["N", "8f", 0.0922, 0.3823, 0.4705], ["N", "8f", 0.2084, 0.1582, 0.7523]], "relaxed_in": "r²SCAN", "starting_structure": "a measured one from the Crystallography Open Database"}, "ground_state": {"method": "r²SCAN", "program": "our DFT code", "energy_above_hull_meV_per_atom": 0, "magnetic_order": "none"}, "notes_on_the_results": {"notes": ["The band edges are HSE06's, by our DFT code, 4.5 eV apart. Aligned by the mean electrostatic potential, HSE06's valence-band top lies 0.49 eV below r²SCAN's, and its conduction-band bottom 0.33 eV above r²SCAN's, whose gap is 3.72 eV with the supercell's settings. Unless it is said below, a deep level stays put while those edges move, so its depth changes by that edge's shift.", "The defect's levels aren't settled, since at a charge of +1 a run didn't finish or didn't settle.", "The study goes on without counting those runs of the defect, so none of the numbers below is settled. That leaves no calculated state at a charge of +1, though one there may be stable. It may lie far lower, so any formation energy below may be far too high, and any charge beyond those that were calculated is a guess. As the Fermi level rises through the gap, the defect's charge goes from +2 to 0. (+2/0) isn't settled: at a charge of +1, the search for a trapped electron found only one that has at most a quarter of its orbital on any one atom, and whose depth this method can't give. Such a carrier can still be a small polaron that one atom shares with its neighbours. By r²SCAN or r²SCAN+rVV10, with the self-interaction taken out, most that we examined had over two thirds of their orbital on seven atoms. Whatever that state's energy, the charges +2 and 0 cross 3.23 eV above the valence-band top and 1.31 eV below the conduction-band bottom. The charge of 0 may not be stable at all, since the state at a charge of +1 may lie lower.", "At a charge of +2, one N atom nearby moves 1.0 Å towards the site, and then has 1 C at 1.24 Å, while one other N atom moves 0.7 Å towards the site. At a charge of 0, its 4 nearest La (at first 2.41 to 2.45 Å away) move about 0.05 Å outwards, its 2 nearest C (at first 2.88 Å away) move about 0.1 Å inwards, and its 2 nearest N (at first 2.94 Å away) move about 0.05 Å inwards.", "Formation energy, not settled: −0.01 eV with the Fermi level in mid-gap (−4.55 eV at the valence-band top and 1.91 eV at the conduction-band bottom), with a chemical potential, counted from the element at 0 K, of −5.09 eV for O, in equilibrium with elemental C, solid La₂O₂(CN₂) (structure by analogy) and solid LaN from our own calculations. By these energies the crystal can't form from N₂ and O₂ at 1000 K and 1 bar (−1.03 eV for N and −1.10 eV for O), so the growth that needs the least of those gases is taken, whether or not it is the best. Where the energy is below zero, the defect would form until it had moved the Fermi level.", "At a charge of +1 at least one starting structure didn't settle, or rearranged the whole cell, and is left out. Much of the conduction-band bottom lies on La, whose 4f levels r²SCAN misplaces, so the defect's levels are less sure than usual. No run was made at a negative charge, since the search stops where PBEsol shows no level of the defect's own for more electrons, so such a state isn't ruled out.", "These further numbers aren't settled. At a charge of +1 the search for a trapped electron found one that is bound by 1.73 eV, but only 19% of it lies on its leading atom. The distortion that traps the electron costs 1.01 eV, so that its light would peak at 1.79 eV."]}, "run_times": {"this_property": ["Our DFT code, r²SCAN single point (18 atoms, 48 k-points): 10 s on 4 vCPUs (AMD EPYC).", "Our DFT code, HSE06 single point with band energies (18 atoms, 24 k-points, bands at 4 k-points): 86 s on 16 vCPUs (AMD EPYC).", "Our DFT code, r²SCAN single point with band energies (18 atoms, 75 k-points, bands at 4 k-points): 11 s on 4 vCPUs (AMD EPYC).", "Our DFT code, r²SCAN DFPT Γ-point phonons, permittivity and Born charges with their ground state (18 atoms, 48 k-points, further k-points of its own for the field's response): 26 s on 16 vCPUs (AMD EPYC).", "pydefect, finite-size charge corrections, 6 runs: 2 to 7 s each on 4 vCPUs, summing to 22 s.", "Its runs, timed or not, include those on the perfect crystal, and any on an element, but not those behind its hull of competing phases."]}}